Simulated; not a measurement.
{"material": "amorphous B₀.₅Hf₀.₅O₁.₀₇N₀.₄₆ on GaN", "family": "amorphous insulators on GaN and silicon carbide", "design": {"channel": "GaN", "host": "Hf", "guest": "B", "share": 0.5, "nitrogen": 0.3}, "what": "one cell of amorphous B₀.₅Hf₀.₅O₁.₀₇N₀.₄₆", "formula": "Hf23B23N21O49", "method": "Quenched from the melt with the learned potential PET-MAD, which also gave the vibrations, and relaxed with its cell in r²SCAN (our DFT code). The gap with vibrations is from one snapshot, so its difference from the gap at rest is noisy. A gap is at Γ. It passes over one filled level for every 20 anions, and up to as many empty ones that are spread over fewer than ten atoms. The optical permittivity is from r²SCAN in VASP.", "check_against_measurements": {"summary": "Barriers for holes were compared with 18 photoemission values from three groups, mostly of simple oxides on GaN. A change of insulator within one group's values was 0.63 eV off, against 1.03 eV for predicting no change, but among the metal oxides alone it was hardly better than predicting no change. Barriers for electrons failed the same check (1.6 eV off, no better than no change), and oxynitrides, the interface's own dipole and the other properties are unchecked.", "properties": {"barrier for holes": {"bar": "missed, with an error in a change of 0.63 eV, where 0.5 was allowed and predicting no change gives 1.03", "least_change_taken_as_resolved": "0.65 eV"}}, "failed": {"barrier for electrons": "an error in a change of 1.63 eV, against a bar of 0.50 and 1.60 for predicting no change"}}, "known_limit": "Against 12 measured cases on GaN and SiC, ten of this method's conduction edges were within about 0.8 eV, as often high as low. MgO's was about 3 eV too low, and that of an oxide of Al and Ti 1.5 eV too high. So a change in the barrier for electrons between insulators was no better than predicting none.", "caveats": ["By our own rule, a cell is partly crystallised if its cations' strongest Bragg peak is over half a perfect crystal's. Glassy ones have 0.15 to 0.4 of it, and some lie between.", "The hybrid's gaps of these glasses can miss those of real films by about 2 eV either way. Silica's is 9.9 eV against a measured 8.9 (Afanas'ev and Stesmans, 2000), and MgO's barriers on GaN are 2.3 eV for holes and 0.1 for electrons, against a measured 1.2 and 2.8 (Supardan and colleagues, 2019)."], "quench_ps": 14.1, "partly_crystallised": false, "density_g_cm3": 5.866, "optical_permittivity_zz": 3.668, "gap_ev": {"r2scan": 3.794, "hse06": 4.723, "dielectric_dependent_pbe0": 5.676, "dielectric_dependent_pbe0_with_vibrations": 5.36}, "cations": {"B": {"anions_around": 2.739, "median_bond_angstrom": 1.399}, "Hf": {"anions_around": 6.13, "median_bond_angstrom": 2.121}}, "largest_force_left_ev_angstrom": 0.028, "structure_from_learned_potential": {"lattice_angstrom": [[11.513, 0.0, 0.0], [0.0, 11.513, 0.0], [0.0, 0.0, 11.513]], "sites_fractional": [["N", 0.3203, 0.5654, 0.6797], ["B", 0.3653, 0.4978, 0.5765], ["N", 0.4636, 0.0705, 0.1217], ["N", 0.4275, 0.389, 0.5888], ["B", 0.0861, 0.5094, 0.9043], ["O", 0.7894, 0.9428, 0.3256], ["Hf", 0.7851, 0.8404, 0.8037], ["Hf", 0.9504, 0.6124, 0.6856], ["Hf", 0.3199, 0.2629, 0.6828], ["O", 0.3549, 0.3545, 0.8232], ["O", 0.0347, 0.5094, 0.0148], ["B", 0.5997, 0.1737, 0.8448], ["O", 0.3612, 0.9971, 0.2914], ["Hf", 0.7917, 0.7757, 0.3611], ["O", 0.5274, 0.9825, 0.5128], ["Hf", 0.7989, 0.0727, 0.9427], ["B", 0.0527, 0.8325, 0.1659], ["Hf", 0.8018, 0.0855, 0.6658], ["N", 0.4909, 0.6569, 0.2779], ["Hf", 0.0118, 0.4787, 0.3879], ["N", 0.89, 0.3944, 0.1127], ["N", 0.3636, 0.9417, 0.8867], ["O", 0.727, 0.9167, 0.9433], ["O", 0.0371, 0.7315, 0.2261], ["O", 0.492, 0.3975, 0.2912], ["Hf", 0.3671, 0.1085, 0.984], ["O", 0.4145, 0.7335, 0.6105], ["N", 0.9747, 0.8255, 0.4069], ["Hf", 0.3148, 0.4409, 0.2917], ["N", 0.6588, 0.5257, 0.3226], ["O", 0.1111, 0.926, 0.225], ["Hf", 0.0353, 0.8735, 0.5889], ["N", 0.8963, 0.9991, 0.8085], ["O", 0.4322, 0.1572, 0.5886], ["O", 0.6503, 0.7173, 0.7257], ["O", 0.9918, 0.5016, 0.8217], ["O", 0.5517, 0.1753, 0.3272], ["B", 0.587, 0.4289, 0.3575], ["Hf", 0.2318, 0.9212, 0.3593], ["N", 0.8874, 0.0859, 0.0947], ["O", 0.1211, 0.0493, 0.4201], ["B", 0.3974, 0.7097, 0.3094], ["B", 0.6284, 0.5014, 0.9663], ["N", 0.3845, 0.7217, 0.8247], ["B", 0.0358, 0.7342, 0.3479], ["B", 0.4614, 0.0467, 0.591], ["Hf", 0.7926, 0.2768, 0.4745], ["O", 0.3412, 0.541, 0.4689], ["O", 0.6838, 0.4258, 0.8922], ["O", 0.0983, 0.6975, 0.6295], ["N", 0.3668, 0.2816, 0.0624], ["B", 0.9762, 0.2502, 0.8491], ["O", 0.0154, 0.8664, 0.0627], ["O", 0.9191, 0.0139, 0.5406], ["Hf", 0.0473, 0.3202, 0.6201], ["B", 0.7804, 0.5174, 0.3476], ["O", 0.9894, 0.483, 0.5716], ["O", 0.0629, 0.2407, 0.7803], ["O", 0.834, 0.4115, 0.3599], ["O", 0.9048, 0.7879, 0.6712], ["B", 0.3786, 0.6738, 0.7137], ["B", 0.2794, 0.233, 0.1422], ["O", 0.2067, 0.8625, 0.527], ["B", 0.7114, 0.6469, 0.1162], ["B", 0.6075, 0.631, 0.2714], ["N", 0.2032, 0.5155, 0.8737], ["N", 0.7005, 0.7075, 0.2155], ["N", 0.2763, 0.265, 0.2607], ["O", 0.0291, 0.1596, 0.2538], ["Hf", 0.6492, 0.051, 0.3815], ["O", 0.7802, 0.5687, 0.6428], ["Hf", 0.8482, 0.4452, 0.9467], ["O", 0.1846, 0.2275, 0.5606], ["Hf", 0.8431, 0.2331, 0.1801], ["B", 0.738, 0.6354, 0.7285], ["N", 0.884, 0.2673, 0.9121], ["Hf", 0.0558, 0.0437, 0.0866], ["O", 0.3124, 0.1146, 0.7865], ["O", 0.093, 0.6429, 0.4052], ["O", 0.6965, 0.9308, 0.6816], ["B", 0.4646, 0.0013, 0.2272], ["O", 0.0745, 0.0452, 0.9163], ["B", 0.2416, 0.4917, 0.7554], ["B", 0.0254, 0.0003, 0.818], ["O", 0.5119, 0.5015, 0.9842], ["B", 0.9958, 0.4563, 0.1212], ["N", 0.701, 0.1483, 0.8032], ["B", 0.5251, 0.3663, 0.5315], ["O", 0.6692, 0.7815, 0.4777], ["O", 0.5603, 0.9491, 0.2706], ["N", 0.6195, 0.3654, 0.4647], ["O", 0.6952, 0.1385, 0.5391], ["Hf", 0.52, 0.2358, 0.1737], ["O", 0.8779, 0.2465, 0.6292], ["O", 0.2941, 0.4982, 0.1377], ["Hf", 0.3516, 0.4439, 0.9776], ["O", 0.1735, 0.4094, 0.4005], ["O", 0.992, 0.2956, 0.4463], ["O", 0.8162, 0.6545, 0.8223], ["N", 0.7138, 0.5743, 0.0284], ["Hf", 0.5701, 0.8292, 0.605], ["O", 0.0531, 0.4728, 0.2209], ["N", 0.8088, 0.1616, 0.3452], ["B", 0.3632, 0.008, 0.7795], ["O", 0.4296, 0.9717, 0.6841], ["O", 0.1917, 0.4077, 0.6831], ["B", 0.3767, 0.8274, 0.8628], ["O", 0.0896, 0.9593, 0.7287], ["O", 0.6811, 0.239, 0.1176], ["O", 0.2165, 0.1404, 0.0879], ["Hf", 0.9427, 0.0281, 0.3641], ["O", 0.8598, 0.6051, 0.3668], ["Hf", 0.1461, 0.2234, 0.3788], ["Hf", 0.2415, 0.6885, 0.5202], ["O", 0.5042, 0.1831, 0.8966], ["N", 0.2988, 0.7531, 0.353]]}, "structure_after_r2scan": {"lattice_angstrom": [[11.062, -0.098, 0.154], [-0.098, 11.744, -0.166], [0.154, -0.166, 11.841]], "sites_fractional": [["N", 0.3227, 0.5635, 0.6897], ["B", 0.3583, 0.4999, 0.5827], ["N", 0.4659, 0.0713, 0.1178], ["N", 0.4107, 0.3877, 0.5894], ["B", 0.0882, 0.5224, 0.9137], ["O", 0.7915, 0.9386, 0.3226], ["Hf", 0.7758, 0.844, 0.7879], ["Hf", 0.9457, 0.6117, 0.6904], ["Hf", 0.3046, 0.2589, 0.6913], ["O", 0.357, 0.3468, 0.8237], ["O", 0.035, 0.5155, 0.0227], ["B", 0.6282, 0.1756, 0.8529], ["O", 0.35, 0.9872, 0.2701], ["Hf", 0.7833, 0.7761, 0.3582], ["O", 0.5096, 0.9836, 0.5078], ["Hf", 0.8496, 0.0683, 0.9222], ["B", 0.0425, 0.8366, 0.1777], ["Hf", 0.8004, 0.0864, 0.6567], ["N", 0.4662, 0.6198, 0.2701], ["Hf", 0.0092, 0.4881, 0.3903], ["N", 0.9135, 0.3718, 0.1115], ["N", 0.3651, 0.9466, 0.8856], ["O", 0.754, 0.9257, 0.9314], ["O", 0.0207, 0.7398, 0.237], ["O", 0.4881, 0.3871, 0.3005], ["Hf", 0.3809, 0.1123, 0.9795], ["O", 0.3996, 0.7379, 0.6152], ["N", 0.9733, 0.8302, 0.4204], ["Hf", 0.32, 0.4566, 0.2808], ["N", 0.6476, 0.5231, 0.3388], ["O", 0.0835, 0.9359, 0.2425], ["Hf", 0.0258, 0.8802, 0.602], ["N", 0.9129, 0.983, 0.7652], ["O", 0.4206, 0.1562, 0.5938], ["O", 0.6363, 0.724, 0.7066], ["O", 0.9892, 0.5251, 0.8359], ["O", 0.5359, 0.1636, 0.3338], ["B", 0.5811, 0.4217, 0.3685], ["Hf", 0.2249, 0.9236, 0.3618], ["N", 0.8896, 0.0926, 0.0882], ["O", 0.1335, 0.0632, 0.4171], ["B", 0.3904, 0.7002, 0.3051], ["B", 0.6447, 0.4911, 0.9731], ["N", 0.3826, 0.7299, 0.8224], ["B", 0.0297, 0.7401, 0.3575], ["B", 0.4483, 0.0478, 0.5915], ["Hf", 0.7896, 0.2742, 0.4736], ["O", 0.3377, 0.5478, 0.4813], ["O", 0.6995, 0.4066, 0.9077], ["O", 0.0973, 0.6997, 0.6323], ["N", 0.3752, 0.2805, 0.055], ["B", 0.0293, 0.2397, 0.8276], ["O", 0.0312, 0.8635, 0.0709], ["O", 0.9267, 0.0188, 0.5386], ["Hf", 0.0463, 0.3261, 0.6092], ["B", 0.7726, 0.52, 0.3629], ["O", 0.9892, 0.4874, 0.5734], ["O", 0.1039, 0.2142, 0.745], ["O", 0.8286, 0.4167, 0.37], ["O", 0.8932, 0.7781, 0.6603], ["B", 0.371, 0.676, 0.7173], ["B", 0.2795, 0.2389, 0.1309], ["O", 0.2001, 0.8692, 0.5247], ["B", 0.7139, 0.6324, 0.1241], ["B", 0.5937, 0.613, 0.2766], ["N", 0.2092, 0.5172, 0.8809], ["N", 0.6867, 0.6914, 0.2215], ["N", 0.2809, 0.2723, 0.2465], ["O", 0.0308, 0.1563, 0.254], ["Hf", 0.6395, 0.0465, 0.3796], ["O", 0.7695, 0.5655, 0.6464], ["Hf", 0.8702, 0.4236, 0.9541], ["O", 0.1905, 0.2489, 0.5419], ["Hf", 0.8465, 0.2272, 0.1881], ["B", 0.7227, 0.6416, 0.7216], ["N", 0.9386, 0.2673, 0.8933], ["Hf", 0.0592, 0.0423, 0.0941], ["O", 0.314, 0.1159, 0.7959], ["O", 0.09, 0.6508, 0.4061], ["O", 0.6829, 0.9399, 0.6795], ["B", 0.4626, 0.9986, 0.2145], ["O", 0.046, 0.0316, 0.9165], ["B", 0.2397, 0.496, 0.7625], ["B", 0.0376, 0.9816, 0.8077], ["O", 0.5229, 0.5039, 0.9782], ["B", 0.001, 0.4595, 0.1267], ["N", 0.7357, 0.1511, 0.8127], ["B", 0.5116, 0.3596, 0.5338], ["O", 0.6538, 0.7931, 0.4694], ["O", 0.5595, 0.9491, 0.2598], ["N", 0.6126, 0.3584, 0.4683], ["O", 0.6898, 0.1347, 0.5387], ["Hf", 0.5076, 0.2343, 0.1893], ["O", 0.8782, 0.2468, 0.6231], ["O", 0.2911, 0.4896, 0.1279], ["Hf", 0.3596, 0.4378, 0.9728], ["O", 0.1747, 0.4187, 0.3825], ["O", 0.9914, 0.3046, 0.4409], ["O", 0.7945, 0.6682, 0.8155], ["N", 0.7322, 0.5594, 0.0389], ["Hf", 0.5557, 0.8381, 0.603], ["O", 0.0382, 0.4999, 0.2261], ["N", 0.8079, 0.1561, 0.3497], ["B", 0.3585, 0.0095, 0.7827], ["O", 0.4202, 0.9735, 0.6824], ["O", 0.1795, 0.4127, 0.6974], ["B", 0.3746, 0.8336, 0.861], ["O", 0.1247, 0.936, 0.7414], ["O", 0.6778, 0.2559, 0.1474], ["O", 0.2132, 0.1451, 0.0775], ["Hf", 0.9475, 0.0254, 0.3673], ["O", 0.8509, 0.6099, 0.3804], ["Hf", 0.1517, 0.2317, 0.37], ["Hf", 0.2397, 0.6983, 0.5213], ["O", 0.5236, 0.1844, 0.8946], ["N", 0.3017, 0.7587, 0.3551]]}, "run_times": ["r²SCAN and HSE06 on the channel's crystal in our DFT code (4 atoms): 11 s on 16 vCPUs (Intel Xeon).", "melt, quench and vibrations of the glass with PET-MAD, 6 runs (116 atoms): 1,076 to 1,955 s each on 4 vCPUs (Intel Xeon).", "r²SCAN relaxation of the glass in our DFT code, 6 runs (116 atoms): 226 to 968 s each on 16 vCPUs (AMD EPYC, Intel Xeon).", "levels of the glass in our DFT code, once with HSE06 and twice with dielectric-dependent PBE0, 6 runs (116 atoms): 600 to 938 s each on 16 vCPUs (Intel Xeon).", "melt and quench of the insulator on the channel with PET-MAD, 10 runs (297 atoms): 911 to 1,652 s each on 16 vCPUs (Intel Xeon).", "r²SCAN relaxation of the stack in our DFT code, 10 runs (387 atoms): 538 to 1,316 s each on 16 vCPUs (AMD EPYC, Intel Xeon)."]}